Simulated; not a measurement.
{"formula": "Y2IrPd3In2", "space_group": "P3m1", "property": "electric field gradients and quadrupole couplings", "method": {"name": "r²SCAN", "program": "our DFT code", "known_error": "These runs use's own PAW data, which differ from the ground state's."}, "notes": ["The gradients are for atoms at rest. Vzz is the tensor's principal value of largest size. A coupling is the size of eQVzz/h, for the isotope's tabulated quadrupole moment Q (Stone, IAEA, INDC(NDS)-0833, 2021). A site's number counts its element's sites in the structure's order.", "Spin–orbit coupling is left out, which can move the gradients at and beside Ir and In. In our tests it moved some heavy elements' by next to nothing, and Bi's in Bi₂Se₃ by over half."], "structure": {"cell": {"a": 4.554, "c": 8.927}, "sites": [["Y", "1a", 0, 0, 0], ["Y", "1b", "1/3", "2/3", 0.4863], ["Ir", "1a", 0, 0, 0.3308], ["Pd", "1a", 0, 0, 0.6585], ["Pd", "1b", "1/3", "2/3", 0.1526], ["Pd", "1b", "1/3", "2/3", 0.829], ["In", "1c", "2/3", "1/3", 0.254], ["In", "1c", "2/3", "1/3", 0.7457]], "relaxed_in": "r²SCAN", "starting_structure": "a calculated one from the Open Quantum Materials Database"}, "values": {"sites": {"Y1": {"Vzz_1e21_V_per_m2": -5.72, "asymmetry": 0.0}, "Y2": {"Vzz_1e21_V_per_m2": -2.79, "asymmetry": 0.0}, "Ir": {"Vzz_1e21_V_per_m2": -4.87, "asymmetry": 0.0, "Vzz_axis": "along c (along its bonds to Pd and Y)", "isotope": "191Ir", "quadrupole_coupling_size_MHz": 96.2, "highest_NQR_line_MHz": 48.1}, "Pd1": {"Vzz_1e21_V_per_m2": -4.32, "asymmetry": 0.0, "isotope": "105Pd", "quadrupole_coupling_size_MHz": 69.0, "highest_NQR_line_MHz": 20.7}, "Pd2": {"Vzz_1e21_V_per_m2": -4.88, "asymmetry": 0.0, "isotope": "105Pd", "quadrupole_coupling_size_MHz": 77.9, "highest_NQR_line_MHz": 23.4}, "Pd3": {"Vzz_1e21_V_per_m2": -3.25, "asymmetry": 0.0, "isotope": "105Pd", "quadrupole_coupling_size_MHz": 51.9, "highest_NQR_line_MHz": 15.6}, "In1": {"Vzz_1e21_V_per_m2": 14.4, "asymmetry": 0.0, "isotope": "115In", "quadrupole_coupling_size_MHz": 269, "highest_NQR_line_MHz": 44.8}, "In2": {"Vzz_1e21_V_per_m2": 18.3, "asymmetry": 0.0, "isotope": "115In", "quadrupole_coupling_size_MHz": 341, "highest_NQR_line_MHz": 56.8}}}, "ground_state": {"method": "r²SCAN", "program": "our DFT code", "energy_above_hull_meV_per_atom": 47, "magnetic_order": "none"}, "notes_on_the_results": {"notes": ["By Löwdin's projections in our DFT code, Ir's d orbitals hold 8.26 electrons, and dxy + dx²−y² − (dxz + dyz)/2 − dz² is −0.08, with z along the axis of Vzz. These counts move charge from anions to cations, so they compare only between sites with like neighbours, and to about 0.03 electron. A positive imbalance makes Vzz more positive, but uneven p orbitals, which aren't counted, often outweigh it.", "The gradient at Pd1, Pd2 and Pd3 is what is left of large parts that cancel. In our repeats of gradients over 0.3 × 10²¹ V/m² that passed our other checks, our DFT code's and VASP's sizes differed by over a quarter at 3 of 36 sites of Pd.", "The gradient at Ir is less sure than the known error says.", "At Y1, Y2, Pd1, Pd2, Pd3, In1 and In2, a coarser mesh of k-points may change the gradient by up to a quarter, or by 0.04 × 10²¹ V/m² where it is small."]}, "run_times": {"this_property": ["Our DFT code, r²SCAN single point with electric field gradients (8 atoms, 2,916 k-points): 93 s on 4 vCPUs (Intel Xeon).", "Our DFT code, r²SCAN single point with electric field gradients on a coarser k-mesh as a check (8 atoms, 1,344 k-points): 75 s on 4 vCPUs (Intel Xeon).", "Our DFT code, r²SCAN single point (8 atoms, 726 k-points): 40 s on 4 vCPUs (AMD EPYC).", "Together these used 14 vCPU-minutes."]}}